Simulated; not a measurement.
{"formula": "Pt4Ag", "space_group": "Immm", "property": "orbital make-up of the electronic states", "method": {"name": "r²SCAN, with Löwdin's projections of the states", "program": "our DFT code", "known_error": "In our tests on 61 crystals, our DFT code and VASP agreed within 0.05 eV on a centre and 1 point on a share nine times in ten, but another choice of orbitals often changes a share by 10 to 60% of itself, and typically moves a centre by 0.1 eV, or by 0.3 for an early metal's d and 0.7 for a metal's p."}, "notes": ["Our DFT code projects the states on free atoms' orbitals, made orthogonal by Löwdin's method, and our own script averages over energy, so counts and shares are approximate.", "A shell's centre is the mean energy of the middle 80% of its filled states, over all its element's atoms, and its marks are the means around their 10% and 90% points. Its count includes its share of the bonds, so a formally empty shell has one too.", "Energies are from the Fermi level, and states are counted down to −12 eV. A shell may have gaps between its marks, so its centre is a mean and needn't be a level. Weight in a distant band can pull a mark far out, and the centre too.", "Densities of states are of both spins, and are converged to about 5%, except beside narrow peaks and in dips. Those at the Fermi level are averaged over about 0.1 eV, so beside a steep edge they take in its tail.", "The rest of the states lies in shells that aren't named, such as most elements' outer s, or in no orbital, as between the atoms. Most metals' empty p shells aren't projected on, so their neighbours' counts and shares take in part of that weight.", "These states are calculated without spin–orbit coupling, which would split Pt 5d."], "caution": "The crystal's structure or ground state is in some doubt; see the notes after the results.", "values": {"filled_shells": {"Pt 5d": {"electrons_per_atom": 9.0, "centre_eV": -3.12, "lower_mark_eV": -5.9, "upper_mark_eV": -0.6}, "Ag 4d": {"electrons_per_atom": 9.8, "centre_eV": -4.43, "lower_mark_eV": -6.1, "upper_mark_eV": -2.1}}, "states_at_the_fermi_level_per_eV_per_atom": 1.19, "mean_states_per_eV_per_atom_in_ranges_from_the_fermi_level": {"−1.5 to 0 eV": 1.31, "−0.3 to 0 eV": 1.33, "0 to 0.3 eV": 0.91, "0 to 1.5 eV": 0.47}, "shares_at_the_fermi_level_percent": {"Pt 5d": 92, "Ag 4d": 3, "the rest": 5}, "states_at_the_fermi_level_per_eV_per_atom_of_its_element": {"Pt 5d": 1.37, "Ag 4d": 0.17}}, "structure": {"cell": {"a": 2.778, "b": 4.009, "c": 14.003}, "sites": [["Pt", "4i", 0, 0, 0.2016], ["Pt", "4i", 0, 0, 0.3987], ["Ag", "2a", 0, 0, 0]], "relaxed_in": "r²SCAN", "starting_structure": "a calculated one from the Alexandria database"}, "ground_state": {"method": "r²SCAN", "program": "our DFT code", "energy_above_hull_meV_per_atom": 52, "magnetic_order": "ferromagnetic", "kind_of_order_is_decided_in_this_method": false}, "notes_on_the_results": {"notes": ["Within 1.5 eV of the Fermi level the density of states, per eV and atom and averaged over about 0.1 eV, is highest (1.41) at −0.25 eV. Within 1.5 eV of the Fermi level it is lowest (0.28) at +1.10 eV.", "The remaining notes are on the crystal's structure and ground state.", "Another structure of this formula, one from the Materials Project in space group R-3m, lies 28 meV per atom below the crystal.", "The magnetic order is undecided, since the lowest states are too close to rank with confidence. DFT often gives a metal weak moments that the real one lacks, so this one's may not be real.", "The ground state leaves out spin–orbit coupling, which is strong on Pt, and can change or remove the moments, and with them the order and any gap."]}, "run_times": {"this_property": ["Our DFT code, r²SCAN single point with density of states (5 atoms, 13×13×13 k-mesh, 24×24×24 k-mesh for the density of states, spin-polarised): 1.9 min on 16 vCPUs (Intel Xeon)."]}}